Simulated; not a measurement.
{"series": "on TiN(111), with a full layer of NH in the places of the next N: SiH₂L₂ binds at N–H and loses L as HL", "what_changes": "the ligand L", "about": "These values are gathered from the members' own records, and the series may have further members that aren't given here. A pair of members is compared in the methods that have both. The methods disagree on it if two put it in opposite orders, each by more than any stated margin, and it's otherwise too close to tell if one is within that margin. Signs are counted likewise. A percentage is null where the mean size is within the margin. Agreement between methods doesn't show that they're right.", "quantities": [{"quantity": "the barrier from the lowest earlier minimum on the surface to the saddle, in eV", "methods_and_checks": ["Plane-wave PAW DFT on slabs in the DFT code, with no zero-point terms. A learned potential proposed the structures, r²SCAN+rVV10 converged them, and any other method is a single point on those. This sort of step missed our check against measurements. Against 4 measured apparent activation energies, of silanes with silica's OH and of water with Al–CH₃, with zero-point terms added, r²SCAN+rVV10 was off by 0.27 eV on average (31% of their mean size), and too low in 2. On the same structures the error was 0.26 eV (30%) in HSE06-D3(BJ), 0.28 eV (33%) in rev-vdW-DF2, 0.48 eV (56%) in RPBE. Of 5 differences over 0.3 eV between those cases, r²SCAN+rVV10 had the right sign in 3, and was off by 0.45 eV (55%) on average. One reference was measured in supercritical CO₂, and one is our slope through two measured rates. No barrier of a metal precursor, or on a nitride, was checked. As a rough test of energies, one molecule's ligand exchanges in r²SCAN+rVV10 released this share of a whole cycle's measured heat, which includes the film's condensation: 72% for Al₂O₃. RPBE has no dispersion term, so can put a state that dispersion binds, as it does a large adsorbed molecule, far too high. The methods' agreement is therefore also counted without it."], "members": [{"member": "Cl", "r²SCAN+rVV10": 0.48, "rev-vdW-DF2": 0.49, "RPBE": 0.92}, {"member": "NEt₂", "note": "Its own record lists a doubt. Its largest rise ends at a product far above its lowest.", "r²SCAN+rVV10": 0.96, "rev-vdW-DF2": 0.97, "RPBE": 1.65}], "agreement": {"margin": 0.03, "all methods but RPBE": {"on_each_member's_sign": {"agree": 2, "disagree": 0}, "on_each_pair's_order": {"agree": 1, "disagree": 0}}, "all methods": {"on_each_member's_sign": {"agree": 2, "disagree": 0}, "on_each_pair's_order": {"agree": 1, "disagree": 0}}, "rev-vdW-DF2 against r²SCAN+rVV10": {"on_each_member's_sign": {"agree": 2, "disagree": 0}, "on_each_pair's_order": {"agree": 1, "disagree": 0}, "mean_difference": 0.01, "mean_absolute_difference_as_percent_of_the_mean_size": 1.4, "mean_absolute_difference_in_changes_between_members_as_percent_of_their_mean_size": 0.0}, "RPBE against r²SCAN+rVV10": {"on_each_member's_sign": {"agree": 2, "disagree": 0}, "on_each_pair's_order": {"agree": 1, "disagree": 0}, "mean_difference": 0.565, "mean_absolute_difference_as_percent_of_the_mean_size": 78.5, "mean_absolute_difference_in_changes_between_members_as_percent_of_their_mean_size": 52.1}}}, {"quantity": "the largest rise on the whole way from the reactants to the products, any desorption included, in eV", "methods_and_checks": ["Plane-wave PAW DFT on slabs in the DFT code, with no zero-point terms. A learned potential proposed the structures, r²SCAN+rVV10 converged them, and any other method is a single point on those. This sort of step missed our check against measurements. Against 4 measured apparent activation energies, of silanes with silica's OH and of water with Al–CH₃, with zero-point terms added, r²SCAN+rVV10 was off by 0.27 eV on average (31% of their mean size), and too low in 2. On the same structures the error was 0.26 eV (30%) in HSE06-D3(BJ), 0.28 eV (33%) in rev-vdW-DF2, 0.48 eV (56%) in RPBE. Of 5 differences over 0.3 eV between those cases, r²SCAN+rVV10 had the right sign in 3, and was off by 0.45 eV (55%) on average. One reference was measured in supercritical CO₂, and one is our slope through two measured rates. No barrier of a metal precursor, or on a nitride, was checked. As a rough test of energies, one molecule's ligand exchanges in r²SCAN+rVV10 released this share of a whole cycle's measured heat, which includes the film's condensation: 72% for Al₂O₃. RPBE has no dispersion term, so can put a state that dispersion binds, as it does a large adsorbed molecule, far too high. The methods' agreement is therefore also counted without it."], "members": [{"member": "Cl", "r²SCAN+rVV10": 0.48, "rev-vdW-DF2": 0.49, "RPBE": 1.13}, {"member": "NEt₂", "note": "Its own record lists a doubt. Its largest rise ends at a product far above its lowest.", "r²SCAN+rVV10": 1.25, "rev-vdW-DF2": 1.19, "RPBE": 2.2}], "agreement": {"margin": 0.03, "all methods but RPBE": {"on_each_member's_sign": {"agree": 2, "disagree": 0}, "on_each_pair's_order": {"agree": 1, "disagree": 0}}, "all methods": {"on_each_member's_sign": {"agree": 2, "disagree": 0}, "on_each_pair's_order": {"agree": 1, "disagree": 0}}, "rev-vdW-DF2 against r²SCAN+rVV10": {"on_each_member's_sign": {"agree": 2, "disagree": 0}, "on_each_pair's_order": {"agree": 1, "disagree": 0}, "mean_difference": -0.025, "mean_absolute_difference_as_percent_of_the_mean_size": 4.0, "mean_absolute_difference_in_changes_between_members_as_percent_of_their_mean_size": 9.1}, "RPBE against r²SCAN+rVV10": {"on_each_member's_sign": {"agree": 2, "disagree": 0}, "on_each_pair's_order": {"agree": 1, "disagree": 0}, "mean_difference": 0.8, "mean_absolute_difference_as_percent_of_the_mean_size": 92.5, "mean_absolute_difference_in_changes_between_members_as_percent_of_their_mean_size": 39.0}}}, {"quantity": "the saddle's energy from the gas, in eV", "methods_and_checks": ["Plane-wave PAW DFT on slabs in the DFT code, with no zero-point terms. A learned potential proposed the structures, r²SCAN+rVV10 converged them, and any other method is a single point on those. This sort of step missed our check against measurements. Against 4 measured apparent activation energies, of silanes with silica's OH and of water with Al–CH₃, with zero-point terms added, r²SCAN+rVV10 was off by 0.27 eV on average (31% of their mean size), and too low in 2. On the same structures the error was 0.26 eV (30%) in HSE06-D3(BJ), 0.28 eV (33%) in rev-vdW-DF2, 0.48 eV (56%) in RPBE. Of 5 differences over 0.3 eV between those cases, r²SCAN+rVV10 had the right sign in 3, and was off by 0.45 eV (55%) on average. One reference was measured in supercritical CO₂, and one is our slope through two measured rates. No barrier of a metal precursor, or on a nitride, was checked. As a rough test of energies, one molecule's ligand exchanges in r²SCAN+rVV10 released this share of a whole cycle's measured heat, which includes the film's condensation: 72% for Al₂O₃. RPBE has no dispersion term, so can put a state that dispersion binds, as it does a large adsorbed molecule, far too high. The methods' agreement is therefore also counted without it."], "members": [{"member": "Cl", "r²SCAN+rVV10": 0.13, "rev-vdW-DF2": 0.18, "RPBE": 1.13}, {"member": "NEt₂", "note": "Its own record lists a doubt. Its largest rise ends at a product far above its lowest.", "r²SCAN+rVV10": 0.12, "rev-vdW-DF2": 0.23, "RPBE": 2.2}], "agreement": {"margin": 0.03, "all methods but RPBE": {"on_each_member's_sign": {"agree": 2, "disagree": 0}, "on_each_pair's_order": {"agree": 0, "disagree": 0, "too_close_to_tell": 1}}, "all methods": {"on_each_member's_sign": {"agree": 2, "disagree": 0}, "on_each_pair's_order": {"agree": 0, "disagree": 0, "too_close_to_tell": 1}}, "rev-vdW-DF2 against r²SCAN+rVV10": {"on_each_member's_sign": {"agree": 2, "disagree": 0}, "on_each_pair's_order": {"agree": 0, "disagree": 0, "too_close_to_tell": 1}, "mean_difference": 0.08, "mean_absolute_difference_as_percent_of_the_mean_size": 64.0, "mean_absolute_difference_in_changes_between_members_as_percent_of_their_mean_size": null}, "RPBE against r²SCAN+rVV10": {"on_each_member's_sign": {"agree": 2, "disagree": 0}, "on_each_pair's_order": {"agree": 0, "disagree": 0, "too_close_to_tell": 1}, "mean_difference": 1.54, "mean_absolute_difference_as_percent_of_the_mean_size": 1232.0, "mean_absolute_difference_in_changes_between_members_as_percent_of_their_mean_size": null}}}, {"quantity": "the adsorption energy, in eV", "methods_and_checks": ["Plane-wave PAW DFT on slabs in the DFT code, with no zero-point terms. A learned potential proposed the structures, r²SCAN+rVV10 converged them, and any other method is a single point on those. This sort of step missed our check against measurements. Against 4 measured apparent activation energies, of silanes with silica's OH and of water with Al–CH₃, with zero-point terms added, r²SCAN+rVV10 was off by 0.27 eV on average (31% of their mean size), and too low in 2. On the same structures the error was 0.26 eV (30%) in HSE06-D3(BJ), 0.28 eV (33%) in rev-vdW-DF2, 0.48 eV (56%) in RPBE. Of 5 differences over 0.3 eV between those cases, r²SCAN+rVV10 had the right sign in 3, and was off by 0.45 eV (55%) on average. One reference was measured in supercritical CO₂, and one is our slope through two measured rates. No barrier of a metal precursor, or on a nitride, was checked. As a rough test of energies, one molecule's ligand exchanges in r²SCAN+rVV10 released this share of a whole cycle's measured heat, which includes the film's condensation: 72% for Al₂O₃. RPBE has no dispersion term, so can put a state that dispersion binds, as it does a large adsorbed molecule, far too high. The methods' agreement is therefore also counted without it."], "members": [{"member": "Cl", "r²SCAN+rVV10": -0.35, "rev-vdW-DF2": -0.31, "RPBE": 0.2}, {"member": "NEt₂", "note": "Its own record lists a doubt. Its largest rise ends at a product far above its lowest.", "r²SCAN+rVV10": -0.84, "rev-vdW-DF2": -0.74, "RPBE": 0.55}], "agreement": {"margin": 0.03, "all methods but RPBE": {"on_each_member's_sign": {"agree": 2, "disagree": 0}, "on_each_pair's_order": {"agree": 1, "disagree": 0}}, "all methods": {"on_each_member's_sign": {"agree": 0, "disagree": 2}, "on_each_pair's_order": {"agree": 0, "disagree": 1}}, "rev-vdW-DF2 against r²SCAN+rVV10": {"on_each_member's_sign": {"agree": 2, "disagree": 0}, "on_each_pair's_order": {"agree": 1, "disagree": 0}, "mean_difference": 0.07, "mean_absolute_difference_as_percent_of_the_mean_size": 11.8, "mean_absolute_difference_in_changes_between_members_as_percent_of_their_mean_size": 12.2}, "RPBE against r²SCAN+rVV10": {"on_each_member's_sign": {"agree": 0, "disagree": 2}, "on_each_pair's_order": {"agree": 0, "disagree": 1}, "mean_difference": 0.97, "mean_absolute_difference_as_percent_of_the_mean_size": 163.0, "mean_absolute_difference_in_changes_between_members_as_percent_of_their_mean_size": 171.4}}}, {"quantity": "the reaction energy, in eV", "methods_and_checks": ["Plane-wave PAW DFT on slabs in the DFT code, with no zero-point terms. A learned potential proposed the structures, r²SCAN+rVV10 converged them, and any other method is a single point on those. This sort of step missed our check against measurements. Against 4 measured apparent activation energies, of silanes with silica's OH and of water with Al–CH₃, with zero-point terms added, r²SCAN+rVV10 was off by 0.27 eV on average (31% of their mean size), and too low in 2. On the same structures the error was 0.26 eV (30%) in HSE06-D3(BJ), 0.28 eV (33%) in rev-vdW-DF2, 0.48 eV (56%) in RPBE. Of 5 differences over 0.3 eV between those cases, r²SCAN+rVV10 had the right sign in 3, and was off by 0.45 eV (55%) on average. One reference was measured in supercritical CO₂, and one is our slope through two measured rates. No barrier of a metal precursor, or on a nitride, was checked. As a rough test of energies, one molecule's ligand exchanges in r²SCAN+rVV10 released this share of a whole cycle's measured heat, which includes the film's condensation: 72% for Al₂O₃. RPBE has no dispersion term, so can put a state that dispersion binds, as it does a large adsorbed molecule, far too high. The methods' agreement is therefore also counted without it."], "members": [{"member": "Cl", "r²SCAN+rVV10": -0.42, "rev-vdW-DF2": -0.4, "RPBE": 0.2}, {"member": "NEt₂", "note": "Its own record lists a doubt. Its largest rise ends at a product far above its lowest.", "r²SCAN+rVV10": -0.82, "rev-vdW-DF2": -0.71, "RPBE": -0.03}], "agreement": {"margin": 0.03, "all methods but RPBE": {"on_each_member's_sign": {"agree": 2, "disagree": 0}, "on_each_pair's_order": {"agree": 1, "disagree": 0}}, "all methods": {"on_each_member's_sign": {"agree": 0, "disagree": 1, "too_close_to_tell": 1}, "on_each_pair's_order": {"agree": 1, "disagree": 0}}, "rev-vdW-DF2 against r²SCAN+rVV10": {"on_each_member's_sign": {"agree": 2, "disagree": 0}, "on_each_pair's_order": {"agree": 1, "disagree": 0}, "mean_difference": 0.065, "mean_absolute_difference_as_percent_of_the_mean_size": 10.5, "mean_absolute_difference_in_changes_between_members_as_percent_of_their_mean_size": 22.5}, "RPBE against r²SCAN+rVV10": {"on_each_member's_sign": {"agree": 0, "disagree": 1, "too_close_to_tell": 1}, "on_each_pair's_order": {"agree": 1, "disagree": 0}, "mean_difference": 0.705, "mean_absolute_difference_as_percent_of_the_mean_size": 113.7, "mean_absolute_difference_in_changes_between_members_as_percent_of_their_mean_size": 42.5}}}]}